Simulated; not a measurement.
{"formula": "La2MgZnTe5", "space_group": "Cmc2_1", "property": "point defect", "of": {"defect": "Li on Zn's site"}, "method": {"name": "DD-RSH-CAM supercell at one k-point, with the atoms held where r²SCAN+rVV10 left them after a search in PBEsol, and corrected for its size", "program": "VASP 6.6.1, with our DFT code for the band gap and the permittivities, and pydefect 0.10.1 for the correction", "known_error": "Four deep acceptors' levels were 0.4 to 1.2 eV deeper than measured."}, "notes": ["Charges from +1 to −1 were calculated, in a supercell of 54 atoms whose images lie 11.5 Å apart. There, at one mean-value k-point, away from Γ, VASP relaxed eight defect structures with PBEsol, and then, with r²SCAN+rVV10, the best at each charge that the defect held. A relaxation stops, often at its first step in the second functional, once it is predicted to gain under 4 meV more in the first or 8 meV in the second, and that gain is counted. One that runs out of steps may have up to 50 meV left. The size correction (after Kumagai and Oba) uses a static permittivity of 19 to 20 by axis.", "Only the nearest neighbours are listed, so longer bonds may be left out.", "A shallow level's depth isn't the hybrid's own, since the model takes its mass and permittivity from the study in r²SCAN.", "The remaining notes are on the crystal's structure and ground state.", "Without spin–orbit coupling, a narrow gap in r²SCAN+rVV10 of a compound of Sb, Te, Hg or Tl can be too wide as well as too narrow.", "With spin–orbit coupling a gap in r²SCAN+rVV10 is usually too narrow, so it needn't be nearer the real one than the gap without."], "caution": "Some of these results are doubtful; see the notes after them.", "structure": {"cell": {"a": 4.366, "b": 19.011, "c": 12.95}, "sites": [["La", "4a", 0, 0.1132, 0], ["La", "4a", 0, 0.1307, 0.3839], ["Mg", "4a", 0, 0.2025, 0.6738], ["Zn", "4a", 0, 0.4367, 0.2318], ["Te", "4a", 0, 0.0468, 0.6246], ["Te", "4a", 0, 0.2861, 0.0231], ["Te", "4a", 0, 0.3103, 0.3335], ["Te", "4a", 0, 0.3544, 0.688], ["Te", "4a", 0, 0.4977, 0.9078]], "relaxed_in": "r²SCAN+rVV10", "starting_structure": "a calculated one from the Alexandria database"}, "values": {"host_band_gap_eV": 1.41, "stable_charges": [0, -1], "transition_levels": [{"charges": "0/-1", "above_valence_band_eV": 0.02, "below_conduction_band_eV": 1.39, "kind": "shallow acceptor"}]}, "ground_state": {"method": "r²SCAN+rVV10", "program": "our DFT code", "energy_above_hull_meV_per_atom": 21, "magnetic_order": "none"}, "notes_on_the_results": {"notes": ["VASP then ran DD-RSH-CAM on two of the defect's structures and on the perfect cell, with the atoms held. Those are the states that were stable in r²SCAN or might become so, and the hybrid hasn't tested any other charge. The valence-band top is the perfect cell's highest level, moved by r²SCAN's step from its k-point to the true top, and the gap of 1.4 eV is DD-RSH-CAM's by our DFT code. These values leave out spin–orbit coupling, which narrows the ground state's gap by 0.20 eV. DD-RSH-CAM's share of exact exchange falls from 100% at short range to 10% at long range, which is the inverse of the crystal's electronic permittivity, and is half way between at 0.4 Å.", "As the Fermi level rises through the gap, the defect's charge goes from 0 to −1. (0/−1) is shallow: no deeper state of its hole was found, and a hydrogen-like model with a calculated band mass of 0.53 free-electron masses binds it by roughly 0.019 eV. No positive state was found to be stable in the gap.", "Counting from the valence-band top, the study from r²SCAN+rVV10's energies, in HSE06's gap of 1.4 eV, has (0/−1) shallow, about 0.019 eV from the valence-band top by a hydrogen-like model.", "At a charge of −1, it has 4 Te at 2.64 to 2.75 Å, where Zn had 4 Te at 2.60 to 2.74 Å.", "In DD-RSH-CAM some of the charge is in a band at a charge of 0, so that state is left out.", "Much of the conduction-band bottom lies on La, whose 4f levels r²SCAN+rVV10 misplaces, so the defect's levels are less sure than usual.", "These further numbers aren't settled. A state at a charge of 0 isn't counted, since some of the charge is in a band. If it is counted, then by DD-RSH-CAM's own states, at 0 and −1, (0/−1) lies 0.12 eV above the valence-band top. The energy of so spread a hole depends on the cell. At its one k-point, the perfect crystal's highest filled level lies 0.17 eV below the valence-band top, and the hole gains up to 0.16 eV by exchange with itself."]}, "run_times": {"this_property": ["Our DFT code, r²SCAN DFPT permittivity and Born charges with their ground state (18 atoms, 81 k-points, further k-points of its own for the field's response): 6.6 min on 16 vCPUs (Intel Xeon).", "Our DFT code, RPA@r²SCAN dielectric matrix at one q-point with its ground state (18 atoms, 3 k-points, 2,242 empty bands, 100 eV screening cutoff): 4.3 min on 16 vCPUs (Intel Xeon).", "Our DFT code, DD-RSH-CAM single point (18 atoms, 48 k-points): 11 min on 32 vCPUs (Intel Xeon).", "Our DFT code, DD-RSH-CAM's screened stand-in single point with band energies (18 atoms, 48 k-points, bands at 1 k-point): 13 min on 32 vCPUs (Intel Xeon).", "Our DFT code, r²SCAN single point, 2 runs (18 atoms): 21 s (20 k-points) and 51 s (80 k-points) on 4 vCPUs (AMD EPYC).", "Our DFT code, r²SCAN single point with band energies (18 atoms, 20 k-points, bands at 48 k-points): 22 s on 16 vCPUs (AMD EPYC).", "Our DFT code, r²SCAN single point with band energies, 2 runs (18 atoms): 28 s (60 k-points, bands at 4 k-points) and 34 s (20 k-points, bands at 16 k-points) on 4 vCPUs (AMD EPYC).", "Our DFT code, HSE06 single point with band energies (18 atoms, 48 k-points, bands at 1 k-point): 13 min on 32 vCPUs (AMD EPYC).", "Our DFT code, r²SCAN DFPT Γ-point phonons, permittivity and Born charges with their ground state (18 atoms, 81 k-points, further k-points of its own for the field's response): 5.0 min on 16 vCPUs (AMD EPYC).", "pydefect, finite-size charge corrections, 8 runs: 2 to 3 s each on 4 vCPUs, summing to 17 s.", "Its runs, timed or not, include those on the perfect crystal, and the semilocal search for the defect's structures."]}}